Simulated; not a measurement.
{"formula": "Ba2HOI", "space_group": "C2/m", "property": "effective masses", "method": {"name": "r²SCAN+rVV10 without spin–orbit coupling or phonons, as the bare bands' conductivity masses, averaged over each edge's carriers at 300 K", "program": "The DFT code and BoltzTraP2 26.3.1", "known_error": "In our tests against HSE06 with spin–orbit coupling, r²SCAN's mean masses were 8% off for the electrons of 12 semiconductors and 13% off for the holes of nine, which were mostly too light."}, "notes": ["A carrier's mass is the harmonic mean over directions.", "The distance to the next band is the least at one k-point, among the states within 0.1 eV of the edge.", "Values are capped at 50 mₑ. A heavier mass is only rough, and the interpolation's noise can make it far too light.", "Coordinates of k are in the reciprocal axes of the conventional cell.", "The remaining notes are on the crystal's structure and ground state.", "The gap in r²SCAN+rVV10 is typically 20 to 30% too narrow, by our tests."], "values": {"electron_mass_mₑ": 1.1, "electron_masses_by_direction_mₑ": {"at 5° from c": 0.57, "along b": 2.1, "at 5° from the normal to the bc plane": 2.5}, "electron_density_of_states_mass_mₑ": 1.5, "effective_density_of_conduction_states_at_300_K_per_cm3": 4.6e+19, "conduction_bottom_at": "Γ", "distance_to_the_next_conduction_band_eV": 0.65, "hole_mass_mₑ": 3.0, "hole_masses_by_direction_mₑ": {"along b": 1.9, "along a": 2.2, "normal to the ab plane": "over 50"}, "hole_density_of_states_mass_mₑ": 5.5, "effective_density_of_valence_states_at_300_K_per_cm3": 3.2e+20, "valence_top_at": "zone-boundary point k = (0.5, 0.5, −0.5)", "distance_to_the_next_valence_band_eV": 0.13}, "structure": {"cell": {"a": 14.122, "b": 4.338, "c": 10.561, "beta": 119.75}, "sites": [["Ba", "4i", 0.0406, 0, 0.3077], ["Ba", "4i", 0.3498, 0, 0.942], ["O", "4i", 0.4654, 0, 0.8213], ["H", "4i", 0.1505, 0, 0.9279], ["I", "4i", 0.33, 0, 0.3613]], "relaxed_in": "r²SCAN+rVV10", "starting_structure": "a calculated one from the Alexandria database"}, "ground_state": {"method": "r²SCAN+rVV10", "program": "dft", "energy_above_hull_meV_per_atom": 4, "magnetic_order": "none"}, "notes_on_the_results": {"notes": ["Holes, whose edge lies at the zone-boundary point k = (0.5, 0.5, −0.5): 1.88 mₑ along b, 2.16 along a and 100 normal to the ab plane, with a harmonic mean of 2.99. Their density-of-states mass, with all bands and valleys, is 5.46 mₑ. At the edge's own wavevector, the next band lies 0.26 eV lower. Among the states within 0.1 eV of the edge, that vertical distance falls to about 0.13 eV."]}, "run_times": {"this_property": ["r²SCAN+rVV10 single point with band energies, 5 runs (10 atoms, 36 k-points): from 9 s (bands at 58 k-points) to 17 s (bands at 320 k-points) on 16 vCPUs (Intel Xeon), summing to 64 s.", "BoltzTraP2, band interpolation and Boltzmann transport (10 atoms, 4 bands, 579 irreducible k-points): 7 s on 4 vCPUs (AMD EPYC).", "Together these used 18 vCPU-minutes."]}}